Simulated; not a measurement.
{"title": "HCl breaking the last Si–Si back bond of (*Si)SiBr₃, on Si(111), with one H on each top Si atom", "sort": "cleavage of the last back bond", "process": "chemical etching, by neutral molecules or atoms in a vacuum, with no ions, light or solvent", "equation": "(*Si)SiBr₃ + HCl(g) → *SiH + SiBr₃Cl(g)", "notation": "A star marks an atom that is bound to the rest of the solid, a dot a dangling bond, and (g) one molecule or atom in the gas.", "surface": "Si(111), with one H on each top Si atom. In place of one H, a further Si atom with Br, Br and Br was bound to the surface.", "molecules": ["HCl, hydrogen chloride"], "series": [{"series": "A molecule breaks one of a surface atom's bonds (the proton's relay: none; the surface: Si(111), with one H on each top Si atom; the site: 1; the bond: to *Si (a back bond); the atom's end groups: Br₃; the atom's bonds to the solid: 1; the added atom: Si)", "what_changes": "the etchant", "here": "HCl"}, {"series": "A molecule breaks one of a surface atom's bonds (the etchant: HCl; the proton's relay: none; the surface: Si(111), with one H on each top Si atom; the site: 1; the bond: to *Si (a back bond); the atom's bonds to the solid: 1; the added atom: Si)", "what_changes": "the atom's end groups", "here": "Br₃"}], "method": {"slab": "The slab was cut from the bulk crystal, with 3 bilayers and an H-capped back. The lowest bilayer and its H are held. For this record DFT relaxed all but the 27 held atoms of the slab's 75 (Si₅₅H₁₇Br₃), in a periodic cell of 11.53 by 11.53 Å at 120° (1.15 nm²) that is 27.5 Å high. The cell's sides and the held atoms' places were set beforehand, with our DFT code, another plane-wave PAW code.", "dft": "Plane-wave PAW DFT in VASP 6.6.1, with a cutoff of 500 eV, a 2×2 mesh of k-points shifted from Γ by 0.5 and 0.5 of a step, Gaussian smearing of 0.01 eV and a dipole correction. Each gas is one molecule in a box, at the same cutoff. The PAW datasets are VASP's Br_GW, Cl_h, H_GW and Si, whose projectors are applied in real space on slabs. Structures were converged on r²SCAN+rVV10's own forces, to 0.03 eV/Å unless a doubt says otherwise, by our optimiser, in which a learned potential only chooses the next point. Each energy is then a single point from a fresh start, with its total moment held at a whole number. Where a closed shell on a slab had orbitals that polarise easily, or a narrow gap, a start with opposed moments was tried too, and a triplet if that won, if the gap was narrow or, in r²SCAN+rVV10, if one atom had filled and empty levels close together. A molecule with a small gap was tried at other total moments. Other methods began from r²SCAN+rVV10's moments, and on a slab kept an open shell's total. The lowest state is given, and that search can miss a lower one. The values in HSE06-D3(BJ), rev-vdW-DF2 and RPBE are such single points on r²SCAN+rVV10's structures, and not those methods' own minima or saddles. RPBE has no dispersion term, so can put a state that dispersion binds, as it does a large adsorbed molecule, far too high. Short launches in RPBE start each run, seed its spins, and print the charges of r²SCAN+rVV10's orbitals, which they then hold still. Their energies and forces, of which VASP can warn, aren't used. HSE06's exact exchange is on VASP's coarser grid (PRECFOCK = Fast), which by an estimate puts about 1% of such cases off by 0.02 to 0.05 eV, or over 10% of a small value.", "search": "Paths were searched with the potential PET-MAD (PET-MAD-S 1.6, learned from r²SCAN without spin), with D3(BJ) added. From 1 choice of reacting atoms it relaxed 111 poses with the bonds half made, tried to climb from 4 of them to saddles, and drove the bonds from 26 other starts, and found 6 paths, repeats included. 4 of the lowest paths were then tried in DFT. The record gives one that runs downhill from the gas if there is one, and otherwise the lowest, preferring those without side reactions. Each saddle has a negative curvature in DFT, and was followed down on both sides. A lower path, or another reaction altogether, may exist. Any barrier between the gas and the path's start wasn't searched for in DFT. Beside those counts, a second search from 23 new starts, with another learned potential, offered DFT two further paths. The lowest product was also sought by a second search, from new starts.", "clusters": "A value “on a cluster” is the slab's in HSE06-D3(BJ), plus the named method's less HSE06-D3(BJ)'s on H10Br3ClSi5, which is cut from each structure around the reacting atoms, with H on its 9 cut bonds. A gas is its own cluster. Those runs are PySCF's, all-electron and scalar-relativistic (X2C), with density fitting and no counterpoise correction. The functionals are in x2c-TZVPPall with added diffuse functions, and the VV10 and rVV10 terms are evaluated on densities that were converged without them. Whatever the cluster leaves out, such as most of a molecule's binding by dispersion, stays the hybrid's. As a test of the cut, the change from r²SCAN+rVV10 to HSE06-D3(BJ) in the barrier differs by 0.02 eV between cluster and slab, or 1% of that value. In six steps of deposition, ωB97M-V's values on a cluster lay a mean 0.07 eV (6%) from its values on the whole slab in our DFT code, mostly binding more, and 0.19 eV (25%) for one adsorption.", "zero_point_terms": "They are harmonic, from the vibrations of 10 atoms at and around the reacting bonds, with all the others held. DFT's are from central differences of 0.03 Å, which soften the turning of an X–H, so that a free H₂'s or HF's reads up to about 200i cm⁻¹. "}, "known_errors": ["Where 17 saddles from the same search were set against experiments, mostly for small molecules on silicon and metals, r²SCAN+rVV10's energy from the gas was off by 0.38 eV on average (70% of their mean size), and too low in 16. Against seven measured activation energies of eliminations from silanes, halodisilanes and germanes in the gas, r²SCAN+rVV10 with zero-point terms was off by 0.18 eV on average (8%), and missed our mark on the changes between like reactions (0.28 eV off, or about 100% of their mean size). On those molecules ωB97M-V (7%) and CCSD(T) (5%) met our marks. The highest step of one atom's removal didn't predict the measured activation energies of eight whole etches of Si and SiO₂, and missed our mark. Three of those, all by halogens or their atoms, had a stage for which no path to a stable product was found, and the other five were off by 0.8 eV on average (about 80%). These checks, and any counts of repeated searches, are from calculations in our DFT code, another code. The quickest 26 of 28 steps that were searched afresh in both codes had the same sort of outcome, though in one a search found only a part of the path. Their r²SCAN+rVV10 barriers and other energies differed by a mean 0.018 eV (under 2%), and by at most 0.05 eV but for two reaction energies (0.13 and 0.28 eV), whose searches probably found different products. The other 2 weren't compared.", "In a random 44 steps with a whole barrier, a harder search from another seed moved that by a mean 0.04 eV (3%), and lowered no highest saddle by over 0.05 eV, but in two it found only a barrier 0.3 or 0.5 eV (5 or 48%) higher. Of eight with a partial or stray path, it lowered one by 1.05 eV (75% of those barriers' mean). Of 11 with no barrier, it gave a saddle in one. ", "Energies are electronic ones, extrapolated to no smearing, with no zero-point, thermal or entropy terms and no spin–orbit coupling. They hold for this slab and coverage, and the slab's size wasn't varied for this case."], "reacting_bonds": {"mechanism_searched": "The reacting Si atom gains Cl, and the Si atom from which it parts gains H.", "site_and_mechanism": "directly", "bonds_to_form": ["Si72–Cl76", "Si46–H77"], "bonds_to_break": ["Cl76–H77", "Si72–Si46"]}, "outcome": "One saddle was found on the path.", "values": [{"quantity": "barrier", "definition": "The energy of the saddle less that of the adsorbed complex. The path itself starts 0.06 eV above the latter, and no barrier between those two was calculated.", "eV": {"r²SCAN+rVV10": 2.19, "HSE06-D3(BJ)": 2.37, "rev-vdW-DF2": 2.04, "RPBE": 2.28, "ωB97M-V on a cluster": 2.48}, "agreement": "The slab's 3 methods with dispersion span 0.33 eV, or 15% of r²SCAN+rVV10's value.", "zero_point_term_to_add_eV": {"r²SCAN+rVV10": -0.06}}, {"quantity": "saddle's energy from the gas", "definition": "The energy of the saddle less that of the reactants apart. It's negative where the saddle lies below the gas's level.", "eV": {"r²SCAN+rVV10": 1.98, "HSE06-D3(BJ)": 2.12, "rev-vdW-DF2": 1.82, "RPBE": 2.32, "ωB97M-V on a cluster": 2.27}, "agreement": "The slab's 3 methods with dispersion agree on the sign, and span 0.30 eV, or 15% of r²SCAN+rVV10's value. RPBE, without dispersion, has the same sign as r²SCAN+rVV10.", "zero_point_term_to_add_eV": {"r²SCAN+rVV10": -0.04}}, {"quantity": "reverse barrier", "definition": "The energy of the saddle less that of the path's end.", "eV": {"r²SCAN+rVV10": 2.64, "HSE06-D3(BJ)": 2.53, "rev-vdW-DF2": 2.34, "RPBE": 3.24, "ωB97M-V on a cluster": 2.85}, "agreement": "The slab's 3 methods with dispersion span 0.30 eV, or 11% of r²SCAN+rVV10's value.", "zero_point_term_to_add_eV": {"r²SCAN+rVV10": -0.1}}, {"quantity": "largest rise", "definition": "Each method's own largest rise from one state to a later one, between the reactants and the products, among the states that it calculated. In r²SCAN+rVV10 it's from the adsorbed complex to the saddle.", "eV": {"r²SCAN+rVV10": 2.19, "HSE06-D3(BJ)": 2.37, "rev-vdW-DF2": 2.04, "RPBE": 2.32, "ωB97M-V on a cluster": 2.48}, "agreement": "The slab's 3 methods with dispersion span 0.33 eV, or 15% of r²SCAN+rVV10's value.", "zero_point_term_to_add_eV": {"r²SCAN+rVV10": -0.06}}, {"quantity": "adsorption energy", "definition": "The energy of the adsorbed complex less that of the reactants apart. It's negative where the gas binds, before it reacts. Only places near the reacting sites were searched.", "eV": {"r²SCAN+rVV10": -0.21, "HSE06-D3(BJ)": -0.25, "rev-vdW-DF2": -0.22, "RPBE": 0.04, "ωB97M-V on a cluster": -0.21}, "agreement": "The slab's 3 methods with dispersion agree on the sign, and span 0.04 eV, or 19% of r²SCAN+rVV10's value. RPBE, without dispersion, has the opposite sign to r²SCAN+rVV10.", "zero_point_term_to_add_eV": {"r²SCAN+rVV10": 0.03}}, {"quantity": "reaction energy", "definition": "The energy of the products apart less that of the reactants apart. It's negative where the step releases energy. The surface after was relaxed from this path's end, and may not be in its lowest form.", "eV": {"r²SCAN+rVV10": -0.45, "HSE06-D3(BJ)": -0.05, "rev-vdW-DF2": -0.27, "RPBE": -1.01, "ωB97M-V on a cluster": -0.27}, "agreement": "The slab's 3 methods with dispersion agree on the sign, and span 0.40 eV, or 89% of r²SCAN+rVV10's value. RPBE, without dispersion, has the same sign as r²SCAN+rVV10.", "zero_point_term_to_add_eV": {"r²SCAN+rVV10": 0.05}}, {"quantity": "reaction energy before anything leaves", "definition": "The energy of the path's end less that of the reactants apart.", "eV": {"r²SCAN+rVV10": -0.67, "HSE06-D3(BJ)": -0.4, "rev-vdW-DF2": -0.52, "RPBE": -0.92, "ωB97M-V on a cluster": -0.58}, "agreement": "The slab's 3 methods with dispersion agree on the sign, and span 0.27 eV, or 40% of r²SCAN+rVV10's value. RPBE, without dispersion, has the same sign as r²SCAN+rVV10.", "zero_point_term_to_add_eV": {"r²SCAN+rVV10": 0.06}}, {"quantity": "desorption energy of what leaves", "definition": "The energy of the products apart less that of the path's end. It includes the surface's relaxation afterwards, and no barrier to it was searched for.", "eV": {"r²SCAN+rVV10": 0.22, "HSE06-D3(BJ)": 0.35, "rev-vdW-DF2": 0.25, "RPBE": -0.1, "ωB97M-V on a cluster": 0.31}, "agreement": "The slab's 3 methods with dispersion agree on the sign, and span 0.13 eV, or 59% of r²SCAN+rVV10's value. RPBE, without dispersion, has the opposite sign to r²SCAN+rVV10.", "zero_point_term_to_add_eV": {"r²SCAN+rVV10": -0.01}}], "rate_constants": {"about": "log₁₀ of rates in s⁻¹ over one saddle at one site, by harmonic transition-state theory. Each takes its method's energies, and r²SCAN+rVV10's quantum vibrations of the atoms that the zero-point terms cover, with those under 50 cm⁻¹ raised to that. The spread is that of the methods with dispersion. It isn't the whole error, since tunnelling, other paths, anharmonic motion and the other atoms' entropy are left out. None is given where a barrier is too low for the theory, or from a molecule that the method binds by under 3kT. They haven't been checked against measurements, and aren't rates of growth or etching.", "tables": [{"of": "From the gas over the saddle. It's for a free site and an ideal gas at 1 Torr, and holds while adsorbed molecules mostly desorb again. None is given where they would mostly fill the site.", "rates": [{"celsius": 25, "log10_per_second": {"r²SCAN+rVV10": -30.1, "HSE06-D3(BJ)": -32.6, "rev-vdW-DF2": -27.6, "RPBE": -35.9, "ωB97M-V on a cluster": -35.0}, "spread_in_decades": 7.4}, {"celsius": 250, "log10_per_second": {"r²SCAN+rVV10": -16.0, "HSE06-D3(BJ)": -17.4, "rev-vdW-DF2": -14.5, "RPBE": -19.3, "ωB97M-V on a cluster": -18.8}, "spread_in_decades": 4.3}, {"celsius": 600, "log10_per_second": {"r²SCAN+rVV10": -8.3, "HSE06-D3(BJ)": -9.2, "rev-vdW-DF2": -7.5, "RPBE": -10.3, "ωB97M-V on a cluster": -10.0}, "spread_in_decades": 2.5}]}, {"of": "From the adsorbed complex over the saddle. The molecule can desorb instead, so this doesn't rank gases by how readily they react.", "rates": [{"celsius": 25, "log10_per_second": {"r²SCAN+rVV10": -24.4, "HSE06-D3(BJ)": -27.4, "rev-vdW-DF2": -21.9, "RPBE": null, "ωB97M-V on a cluster": -29.3}, "spread_in_decades": 7.4}, {"celsius": 250, "log10_per_second": {"r²SCAN+rVV10": -9.0, "HSE06-D3(BJ)": -10.7, "rev-vdW-DF2": -7.6, "RPBE": null, "ωB97M-V on a cluster": -11.8}, "spread_in_decades": 4.2}]}, {"of": "Backwards from the path's end over the saddle. The molecule can desorb instead, so this doesn't rank gases by how readily they react.", "rates": [{"celsius": 25, "log10_per_second": {"r²SCAN+rVV10": -30.2, "HSE06-D3(BJ)": -28.2, "rev-vdW-DF2": -25.1, "RPBE": null, "ωB97M-V on a cluster": -33.7}, "spread_in_decades": 8.6}, {"celsius": 250, "log10_per_second": {"r²SCAN+rVV10": -11.5, "HSE06-D3(BJ)": -10.3, "rev-vdW-DF2": -8.6, "RPBE": null, "ωB97M-V on a cluster": -13.5}, "spread_in_decades": 4.9}, {"celsius": 600, "log10_per_second": {"r²SCAN+rVV10": null, "HSE06-D3(BJ)": -0.8, "rev-vdW-DF2": 0.2, "RPBE": null, "ωB97M-V on a cluster": -2.7}}]}]}, "notes": ["A separate search over sites and conformers found no product of this equation alone that lies more than 0.05 eV below this path's."], "states": {"about": "All of these are r²SCAN+rVV10's, unless a key names another method. An atom's number is its place in the cell, and a bonded neighbour is any atom within about 1.3 times the sum of the covalent radii, which at a saddle can be a mere contact. Energies count from the surface before the step, with any arriving gas far away. An imaginary wavenumber is from DFT's curvature along a direction that the optimiser's model gave, so its size is roughly a lower limit. Stiff vibrations are the harmonic ones above 1300 cm⁻¹, of the atoms around the reacting bonds alone. A slab's gap and edges are those of the whole thin slab at its k-points, surface states and underside included, so they aren't the material's own. Those points omit Γ, so they can overstate even the slab's gap, and serve only to compare states. Where a molecule has no bound empty level, its LUMO is a state of its box. The dipole is the whole cell's, and is positive where its positive end is on top. Bader's charges are left out where their basins were doubtful, and on a slab with covalent bonds between like atoms, where their signs can mislead. Hirshfeld's are on another scale, and are usually several times smaller. ", "in_order": [{"state": "the surface before the step", "is": "a minimum", "lengths_Å": {"Si72–Si46": 2.36}, "bonded_neighbours_Å": {"Si46": "Si43 2.36, Si72 2.36, Si37 2.36, Si45 2.36", "Si72": "Br73 2.22, Br74 2.22, Br75 2.22, Si46 2.36"}, "hirshfeld_charges_e": {"Si46": -0.01, "Si72": 0.21}, "gap_eV": {"r²SCAN+rVV10": 1.43, "HSE06-D3(BJ)": 1.85}, "band_edges_from_the_vacuum_eV": {"r²SCAN+rVV10": {"highest_filled": -5.34, "lowest_empty": -3.91}, "HSE06-D3(BJ)": {"highest_filled": -5.59, "lowest_empty": -3.74}}, "dipole_e_Å": -0.18}, {"state": "the arriving gas", "is": "a molecule of HCl", "lengths_Å": {"Cl76–H77": 1.28}, "stiff_vibrations_per_cm": [2979], "bonded_neighbours_Å": {"Cl76": "H77 1.28", "H77": "Cl76 1.28"}, "hirshfeld_charges_e": {"Cl76": -0.11, "H77": 0.11}, "homo_lumo_gap_eV": {"r²SCAN+rVV10": 7.79, "HSE06-D3(BJ)": 8.3}}, {"state": "the adsorbed complex", "is": "a minimum off the path, the lowest that was found with the gas whole, which may lie at another site", "energy_eV": -0.21, "lengths_Å": {"Cl76–H77": 1.29, "H77–Br75": 2.63, "Cl76–Br75": 3.89}, "stiff_vibrations_per_cm": [2841], "bonded_neighbours_Å": {"Br75": "Si72 2.24", "Cl76": "H77 1.29", "H77": "Cl76 1.29"}, "hirshfeld_charges_e": {"Br75": -0.02, "Cl76": -0.09, "H77": 0.07}, "gap_eV": {"r²SCAN+rVV10": 1.43, "HSE06-D3(BJ)": 1.86}, "dipole_e_Å": -0.24}, {"state": "the path's start", "is": "a minimum", "energy_eV": -0.15, "lengths_Å": {"Si72–Cl76": 4.75, "Si46–H77": 4.96, "Cl76–H77": 1.28, "Si72–Si46": 2.38}}, {"state": "the saddle", "is": "a saddle", "energy_eV": 1.98, "lengths_Å": {"Si72–Cl76": 2.83, "Si46–H77": 1.82, "Cl76–H77": 1.79, "Si72–Si46": 2.96}, "angles_deg": {"H77–Cl76–Si72": 34, "Si46–Si72–Cl76": 71, "Cl76–H77–Si46": 137, "Si72–Si46–H77": 31}, "imaginary_wavenumber_per_cm": 769, "stiff_vibrations_per_cm": [1363], "bonded_neighbours_Å": {"Si46": "H77 1.82, Si45 2.35, Si43 2.36, Si37 2.36", "Si72": "H77 1.69, Br75 2.20, Br73 2.20, Br74 2.22", "Cl76": "none", "H77": "Si72 1.69, Si46 1.82"}, "hirshfeld_charges_e": {"Si46": 0.07, "Si72": 0.27, "Cl76": -0.17, "H77": -0.04}, "gap_eV": {"r²SCAN+rVV10": 1.24, "HSE06-D3(BJ)": 1.67}, "dipole_e_Å": -0.26}, {"state": "the path's end", "is": "a minimum", "energy_eV": -0.67, "lengths_Å": {"Si72–Cl76": 2.03, "Si46–H77": 1.49, "Cl76–H77": 2.94, "Si72–Si46": 5.14}, "stiff_vibrations_per_cm": [2193], "bonded_neighbours_Å": {"Si46": "H77 1.49, Si37 2.34, Si45 2.34, Si43 2.34", "Si72": "Cl76 2.03, Br75 2.19, Br73 2.19, Br74 2.19", "Cl76": "Si72 2.03", "H77": "Si46 1.49"}, "hirshfeld_charges_e": {"Si46": 0.05, "Si72": 0.29, "Cl76": -0.06, "H77": -0.09}, "gap_eV": {"r²SCAN+rVV10": 1.43, "HSE06-D3(BJ)": 1.85}, "dipole_e_Å": 0.04}, {"state": "the surface after the step", "is": "a minimum", "lengths_Å": {"Si46–H77": 1.5}, "stiff_vibrations_per_cm": [2144], "bonded_neighbours_Å": {"Si46": "H77 1.50, Si37 2.35, Si45 2.35, Si43 2.35", "H77": "Si46 1.50"}, "hirshfeld_charges_e": {"Si46": 0.06, "H77": -0.07}, "gap_eV": {"r²SCAN+rVV10": 1.43, "HSE06-D3(BJ)": 1.85}, "band_edges_from_the_vacuum_eV": {"r²SCAN+rVV10": {"highest_filled": -5.05, "lowest_empty": -3.62}, "HSE06-D3(BJ)": {"highest_filled": -5.27, "lowest_empty": -3.42}}, "dipole_e_Å": 0.0}, {"state": "the leaving gas", "is": "a molecule of SiBr₃Cl", "lengths_Å": {"Si72–Cl76": 2.03}, "bonded_neighbours_Å": {"Si72": "Cl76 2.03, Br73 2.19, Br74 2.19, Br75 2.19", "Cl76": "Si72 2.03"}, "hirshfeld_charges_e": {"Si72": 0.29, "Cl76": -0.09}, "homo_lumo_gap_eV": {"r²SCAN+rVV10": 5.58, "HSE06-D3(BJ)": 6.3}}]}, "structures": {"about": "Positions in Å of the reacting groups and the atoms that hold them, with the vacuum along +z. The minima and saddles are r²SCAN+rVV10's. The slab is periodic in its plane, so two bonded atoms may be printed a cell apart.", "the path's start": "Si37 5.78 5.55 13.81; Si43 1.92 5.55 13.82; Si45 3.85 2.21 13.82; Si46 3.85 4.44 14.58; Si72 3.85 4.43 16.96; Br73 2.09 5.47 17.84; Br74 3.85 2.39 17.83; Br75 5.62 5.46 17.84; Cl76 3.90 9.02 18.21; H77 3.93 7.73 18.29", "the saddle": "Si37 5.79 5.55 13.85; Si43 1.90 5.56 13.85; Si45 3.84 2.16 13.85; Si46 3.84 4.40 14.55; Si72 3.85 4.05 17.48; Br73 1.98 4.57 18.52; Br74 3.83 1.83 17.56; Br75 5.75 4.54 18.47; Cl76 3.86 6.82 16.88; H77 3.84 5.16 16.21", "the path's end": "Si37 5.77 5.55 13.76; Si43 1.92 5.55 13.76; Si45 3.84 2.21 13.76; Si46 3.85 4.44 14.50; Si72 4.00 4.53 19.64; Br73 2.25 4.68 20.94; Br74 3.89 2.68 18.48; Br75 5.83 4.54 20.84; Cl76 4.03 6.13 18.39; H77 3.84 4.44 15.99"}, "run_times": ["relaxations with the learned potential PET-MAD and D3(BJ) (75 atoms): 36 s on 8 vCPUs (AMD EPYC).", "search for the step's paths with the learned potential PET-MAD and D3(BJ) (77 atoms): 2,013 s on 16 vCPUs (AMD EPYC).", "starts for a second search with the learned potential PET-MAD and D3(BJ) (77 atoms): 217 s on 8 vCPUs (AMD EPYC).", "searches for saddles and their ends with a learned potential, and not DFT (77 atoms): 59 s on one shared H100.", "single points on a second search's paths with the learned potential PET-MAD and D3(BJ) (77 atoms): 108 s on 4 vCPUs (AMD EPYC).", "search for the lowest product with the learned potential PET-MAD and D3(BJ) (77 atoms): 104 s on 16 vCPUs (AMD EPYC).", "first guesses at the step's saddles with the learned potential PET-MAD and D3(BJ) (77 atoms): 137 s on 16 vCPUs (AMD EPYC).", "relaxations with a learned potential, and not DFT (72 atoms): 8 s on one shared H100.", "checks of the proposed structures with the learned potential PET-MAD and D3(BJ) (77 atoms): 48 s on 8 vCPUs (AMD EPYC).", "single points of a molecule or a capped cluster in HSE06-D3(BJ), ωB97M-V, r²SCAN+rVV10, in a triple-zeta basis, in PySCF, 4 runs (17 to 19 atoms): 147 to 235 s each on 16 vCPUs (AMD EPYC).", "single points of a molecule or a capped cluster in HSE06-D3(BJ), ωB97M-V, r²SCAN+rVV10, in a triple-zeta basis, in PySCF, 3 runs (2 to 14 atoms): 6 to 55 s each on 8 vCPUs (AMD EPYC)."]}